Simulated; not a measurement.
{"formula": "La3GaCrS7", "space_group": "P6_3", "property": "relaxed structure and formation energy", "method": {"name": "r²SCAN", "program": "dft", "known_error": "On compounds other than oxides and halides in our tests, it missed measured formation enthalpies by 0.06 eV per atom and volumes by 1.6% on average. Its competing phases and elements may have used any of our builds. Put on one zero, their energies agreed within 0.13 meV per atom in nine of ten, but about one magnetic run in fifty ended in another state."}, "notes": ["The hull is built from a list of measured and predicted phases of these elements, in the same method. Most of those were relaxed by a learned potential and then loosely by DFT, which in a few left the potential's cell as it was.", "In our tests the cohesive energies of 22 transition metals missed by 0.4 eV per atom on average, and a compound carries its elements' errors in proportion.", "A label such as S1 counts that element's sites, in the structure's order.", "Our list of phases has no other structure of this formula, so none was compared.", "Its gap is called direct or indirect in the zone of the magnetic cell, which is twice as large as the crystal's primitive cell and folds its bands.", "r²SCAN can choose the wrong magnetic order, or give one to a crystal that really has none."], "caution": "Some of these results are doubtful; see the notes after them.", "values": {"formation_energy_eV_per_atom": -1.929, "energy_above_hull_meV_per_atom": 0, "cohesive_energy_eV_per_atom": 5.16, "band_gap_eV": 0.36, "gap_is_direct": true, "least_direct_gap_eV": 0.36, "density_g_per_cm3": 4.6, "volume_Å3_per_atom": 22.92, "magnetic_order": "antiferromagnetic", "kind_of_order_is_decided_in_this_method": true, "net_moment_μB_per_formula_unit": 0.0, "dimensions_of_bonding": 3, "is_polar": true, "nearest_neighbours_Å": {"Ga–S": 2.23, "Cr–S": 2.54, "La–S": 2.88}, "neighbours": {"La": "8 S (7 at 2.88 to 3.08 and 1 at 3.51 Å)", "Ga": "4 S (1 at 2.23 and 3 at 2.28 Å) [GaS₄ tetrahedron, angles 106 to 113°]", "Cr": "6 S at 2.54 Å and 2 Cr at 3.02 Å [CrS₆ octahedron]", "S1": "1 Ga at 2.23 Å and 3 La at 2.94 Å", "S2": "2 Cr at 2.54 Å (73° apart) and 4 La (3 at 2.93 to 3.08 and 1 at 3.51 Å)", "S3": "1 Ga at 2.28 Å and 3 La (1 at 2.88, 1 at 2.97 and 1 at 3.03 Å)"}, "shortest_distances_of_other_pairs_Å": {"La–Cr": 3.59, "La–Ga": 3.66}, "lowest_mixture_of_other_formulas": [{"formula": "La2S3", "space_group": "Pnma", "share_of_atoms": 0.417, "formation_energy_eV_per_atom": -2.517, "structure_is_from": "the Materials Project"}, {"formula": "LaCrS3", "space_group": "Pnma", "share_of_atoms": 0.417, "formation_energy_eV_per_atom": -1.802, "structure_is_from": "the Materials Project"}, {"formula": "GaS", "space_group": "P6_3/mmc", "share_of_atoms": 0.167, "formation_energy_eV_per_atom": -0.777, "structure_is_from": "the Materials Project"}], "energy_above_that_mixture_meV_per_atom": 0}, "structure": {"cell": {"a": 10.251, "c": 6.046}, "sites": [["La", "6c", 0.1391, 0.3739, 0], ["Ga", "2b", "1/3", "2/3", 0.4188], ["Cr", "2a", 0, 0, 0.2884], ["S", "2b", "1/3", "2/3", 0.7878], ["S", "6c", 0.0858, 0.228, 0.539], ["S", "6c", 0.1, 0.5825, 0.2719]], "relaxed_in": "r²SCAN", "before_relaxation": {"source": "a guess, made by putting other elements into another crystal's structure, and relaxing or resizing it with learned potentials", "space_group": "P6_3", "cell": {"a": 10.227, "c": 6.09}, "sites": [["La", "6c", 0.1407, 0.3752, 0], ["Ga", "2b", "1/3", "2/3", 0.4188], ["Cr", "2a", 0, 0, 0.3011], ["S", "2b", "1/3", "2/3", 0.7864], ["S", "6c", 0.0876, 0.2291, 0.5523], ["S", "6c", 0.0992, 0.5816, 0.2721]]}}, "notes_on_the_results": {"notes": ["A learned potential took the relaxation's first steps, and DFT finished it. Its relaxation looked for no distortion of lower symmetry, except any that an order of spins or orbitals brings. A separate calculation of its harmonic phonons, in the same method, gave an imaginary mode. That may mean that the crystal would distort at 0 K, but in a metal or a magnet it can also be only an error of that calculation. These values are for the structure as given.", "Through its 8 S, La shares faces with 2 La and 2 Cr, edges with 4 La and 1 Ga, and corners with 6 La, 2 Ga and 2 Cr. Through its 4 S, Ga shares edges with 3 La, and corners with 6 La. Through its 6 S, Cr shares faces with 6 La and 2 Cr, and corners with 6 La.", "The formation energy is relative to double hcp La, α-Ga, antiferromagnetic bcc Cr and orthorhombic S₈.", "The relaxed crystal is itself among the listed phases, one built by analogy with a form of La₃AlCrS₇.", "In its magnetic order, a distortion shifts atoms by up to 0.01 Å, which is averaged out in the structure that is given.", "Without a U, the gap in r²SCAN of a compound with moments on an open d shell can be several times too narrow."]}, "run_times": {"relaxation_and_ground_state": ["The learned potential PET-OMat, first guess at the structure, which DFT may not use (24 atoms): 10 s on 4 vCPUs (AMD EPYC).", "r²SCAN single point (24 atoms, 36 k-points, spin-polarised): 49 s on 4 vCPUs (AMD EPYC).", "r²SCAN single point, 12 runs (spin-polarised): from 20 s (24 atoms, 112 k-points, light settings) to 4.5 min (48 atoms, 144 k-points) on 16 vCPUs, summing to 18 min.", "r²SCAN relaxation, 3 runs (spin-polarised): from 66 s (48 atoms, 3×3×3 k-mesh, 5 steps) to 2.8 min (48 atoms, 24 k-points, 11 steps) on 16 vCPUs (AMD EPYC), summing to 5.1 min.", "r²SCAN single point (24 atoms, 112 k-points, spin-polarised, light settings): 46 s on 16 vCPUs (AMD EPYC).", "r²SCAN single point with band energies, 2 runs (48 atoms, 144 k-points, spin-polarised): 4.1 min (bands at 41 k-points) and 5.7 min (bands at 57 k-points) on 16 vCPUs (AMD EPYC).", "Together these used 9.1 vCPU-hours."]}}